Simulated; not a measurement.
{"formula": "K2UO4", "space_group": "I4/mmm", "property": "point defect", "of": {"defect": "Nb on U's site"}, "method": {"name": "HSE06 supercell at one k-point, with the atoms held where r²SCAN left them after a search in PBEsol, and corrected for its size", "program": "VASP 6.6.1, with our DFT code for the band gap and the permittivities, and pydefect 0.10.1 for the correction"}, "notes": ["Charges from +1 to −1 were calculated, in a supercell of 49 atoms whose images lie 9.5 Å apart. There, at one mean-value k-point, away from Γ, VASP relaxed twelve defect structures with PBEsol, and then, with r²SCAN, the best at each charge that the defect held. A relaxation stops, often at its first step in the second functional, once it is predicted to gain under 4 meV more in the first or 8 meV in the second, and that gain is counted. One that runs out of steps may have up to 50 meV left. The size correction (after Kumagai and Oba) uses a static permittivity of 6.1 to 14.8 by axis.", "Where Nb has a partly filled d or f shell, its levels are less sure, since its structures and spins come from semilocal functionals, and a hybrid too can misplace such a shell. Much of the conduction-band bottom lies on U, whose 5f levels r²SCAN misplaces, so the defect's levels are less sure than usual.", "This Nb has no valence electron left to give once the defect's charge is −1, so at +1 the further holes are on the host's atoms. Only the nearest neighbours are listed, so longer bonds may be left out.", "The remaining notes are on the crystal's structure and ground state.", "Where empty 5f levels set the gap, that in r²SCAN can be far narrower than a hybrid functional's, and we haven't tested it against measurement.", "With spin–orbit coupling a gap in r²SCAN is usually too narrow, so it needn't be nearer the real one than the gap without."], "caution": "Some of these results are doubtful; see the notes after them.", "structure": {"cell": {"a": 4.34, "c": 13.2}, "sites": [["K", "4e", 0, 0, 0.3491], ["U", "2a", 0, 0, 0], ["O", "4c", 0, 0.5, 0], ["O", "4e", 0, 0, 0.146]], "relaxed_in": "r²SCAN", "starting_structure": "a measured one from the Crystallography Open Database"}, "values": {"host_band_gap_eV": 3.92, "stable_charges": [1, -1], "further_charges_may_be_stable": true, "transition_levels": [{"charges": "+1/-1", "above_valence_band_eV": 1.6, "below_conduction_band_eV": 2.32}]}, "ground_state": {"method": "r²SCAN", "program": "our DFT code", "energy_above_hull_meV_per_atom": 0, "magnetic_order": "none"}, "notes_on_the_results": {"notes": ["VASP then ran HSE06 on three of the defect's structures and on the perfect cell, with the atoms held. Those are the states that were stable in r²SCAN or might become so, with any other spin that lay lowest in PBEsol but that neither of the two could hold, and the hybrid hasn't tested any other charge. The valence-band top is the perfect cell's highest level, moved by r²SCAN's step from its k-point to the true top, and the gap of 3.9 eV is HSE06's by our DFT code. These values leave out spin–orbit coupling, which narrows the ground state's gap by 0.57 eV.", "As the Fermi level rises through the gap, the defect's charge goes from +1 to −1. (+1/−1) lies 1.60 eV above the valence-band top and 2.32 eV below the conduction-band bottom. It takes more than one electron at once, but there the charge 0 lies 0.07 eV higher, so near that a negative U isn't shown.", "Counting from the valence-band top, the study from r²SCAN's energies, in the same gap, has (+1/0) at 1.38 eV; (0/−1) at 1.39 eV.", "At a charge of −1, it has 6 O at 1.94 to 2.11 Å, where U had 6 O at 1.93 to 2.17 Å. At a charge of +1, it has 6 O at 1.84 to 2.22 Å, where U had 6 O at 1.93 to 2.17 Å, and one O atom has moved 1.2 Å off its site, and two O have formed a bond of 1.50 Å.", "At a charge of 0, HSE06 leaves a force of 1.0 eV/Å, net of any in the perfect cell, on an atom of a localised state that misses being stable by 0.07 eV, so that state might gain up to some tenths of an eV by relaxing.", "HSE06 often makes so wide a gap too narrow, by a few tenths of an eV or, in the widest, by over 2 eV, so levels may lie further from one edge or both than is given, and one just inside the true gap may be missed."], "on_the_method": {"known_error": "Only two deep acceptors' levels were checked, which were 0.06 and 0.13 eV deeper than measured."}}, "run_times": {"this_property": ["Our DFT code, r²SCAN single point (7 atoms, 72 k-points): 5 s on 4 vCPUs (AMD EPYC).", "Our DFT code, HSE06 single point (7 atoms, 72 k-points): 16 s on 16 vCPUs (AMD EPYC).", "Our DFT code, r²SCAN single point with band energies (7 atoms, 147 k-points, bands at 4 k-points): 8 s on 4 vCPUs (AMD EPYC).", "Our DFT code, r²SCAN DFPT Γ-point phonons, permittivity and Born charges with their ground state (7 atoms, 147 k-points, 256-point k-mesh for the field's response in a reduced basis, 576-point k-mesh for the sum of the electric susceptibility): 1.9 min on 16 vCPUs (AMD EPYC).", "pydefect, finite-size charge corrections, 13 runs: 2 to 3 s each on 4 vCPUs, summing to 31 s.", "Its runs, timed or not, include those on the perfect crystal, and the semilocal search for the defect's structures."]}}